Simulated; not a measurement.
{"formula": "Zn3BeSe4", "space_group": "P-43m", "property": "point defect", "of": {"defect": "N on Se's site"}, "method": {"name": "HSE06 supercell at one k-point, with the atoms held where r²SCAN left them after a search in PBEsol, and corrected for its size", "program": "VASP 6.6.1, with our DFT code for the band gap and the permittivities, and pydefect 0.10.1 for the correction"}, "notes": ["Only the nearest neighbours are listed, so longer bonds may be left out.", "The remaining notes are on the crystal's structure and ground state.", "The gap in r²SCAN is typically 20 to 30% too narrow, by our tests."], "caution": "Some of these results are doubtful; see the notes after them.", "structure": {"cell": {"a": 5.54}, "sites": [["Zn", "3c", 0, 0.5, 0.5], ["Be", "1a", 0, 0, 0], ["Se", "4e", 0.2367, 0.2367, 0.2367]], "relaxed_in": "r²SCAN", "starting_structure": "a calculated one, made by putting other elements into a structure from the Materials Project or the Crystallography Open Database and relaxing it with the learned potential PET-OMat"}, "values": {"host_band_gap_eV": 2.99, "stable_charges": [0, -1], "transition_levels": [{"charges": "0/-1", "above_valence_band_eV": 0.15, "below_conduction_band_eV": 2.84, "kind": "shallow acceptor"}]}, "ground_state": {"method": "r²SCAN", "program": "our DFT code", "energy_above_hull_meV_per_atom": 17, "magnetic_order": "none"}, "notes_on_the_results": {"notes": ["Charges from +3 to −1 were calculated, in a supercell of 48 atoms whose images lie 9.6 Å apart. There, at one mean-value k-point, away from Γ, VASP relaxed 15 defect structures with PBEsol, and then, with r²SCAN, the best at each charge that the defect held. A relaxation stops, often at its first step in the second functional, once it is predicted to gain under 4 meV more in the first or 8 meV in the second, and that gain is counted. One that runs out of steps may have up to 50 meV left. The size correction (after Kumagai and Oba) uses a static permittivity of 9.0.", "VASP then ran HSE06 on three of the defect's structures and on the perfect cell, with the atoms held. Those are the states that were stable in r²SCAN or might become so, and the hybrid hasn't tested any other charge. The valence-band top is the perfect cell's highest level, moved by r²SCAN's step from its k-point to the true top, and the gap of 3.0 eV is HSE06's by our DFT code.", "As the Fermi level rises through the gap, the defect's charge goes from 0 to −1. (0/−1) is shallow: no deeper state of its hole was found, and a hydrogen-like model with a calculated band mass of 0.92 free-electron masses binds it by roughly 0.15 eV. No positive state was found to be stable in the gap.", "Counting from the valence-band top, the study from r²SCAN's energies, in the same gap, has (0/−1) shallow, about 0.15 eV from the valence-band top by a hydrogen-like model.", "At a charge of −1, it has 1 Be at 1.65 Å and 3 Zn at 1.98 Å, where Se had 1 Be at 2.27 Å and 3 Zn at 2.44 Å.", "These further numbers aren't settled. Another state at a charge of 0 isn't counted, since a carrier has a wide orbital, which in so small a cell gains too much by exchange with itself. If it is counted, then by HSE06's own states, at 0 and −1, (0/−1) lies 0.01 eV inside the valence band. The energy of so spread a hole depends on the cell. At its one k-point, the perfect crystal's highest filled level lies 0.43 eV below the valence-band top, and the hole gains up to 0.13 eV by exchange with itself.", "A shallow level's depth isn't the hybrid's own, since the model takes its mass and permittivity from the study in r²SCAN. HSE06 often makes so wide a gap too narrow, by a few tenths of an eV or, in the widest, by over 2 eV, so levels may lie further from one edge or both than is given, and one just inside the true gap may be missed."], "on_the_method": {"known_error": "Only two deep acceptors' levels were checked, which were 0.06 and 0.13 eV deeper than measured."}}, "run_times": {"this_property": ["Our DFT code, r²SCAN single point (8 atoms, 54 k-points): 6 s on 4 vCPUs (AMD EPYC).", "Our DFT code, HSE06 single point (8 atoms, 54 k-points): 13 s on 16 vCPUs (AMD EPYC).", "Our DFT code, r²SCAN single point with band energies (8 atoms, 108 k-points, bands at 4 k-points): 8 s on 4 vCPUs (AMD EPYC).", "Our DFT code, r²SCAN DFPT Γ-point phonons, permittivity and Born charges with their ground state (8 atoms, 5×5×5 k-mesh, further k-points of its own for the field's response): 22 s on 16 vCPUs (AMD EPYC).", "pydefect, finite-size charge corrections, 18 runs: 1 to 4 s each on 4 vCPUs (AMD EPYC), summing to 51 s.", "Its runs, timed or not, include those on the perfect crystal, and the semilocal search for the defect's structures."]}}